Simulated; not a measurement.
{"material": "amorphous In₅₀Zn₅₀ oxide", "nominal_atomic_percent": {"In": 22.22, "O": 55.56, "Zn": 22.22}, "how_its_cells_were_made": "The learned potential PET-MAD-S 1.6 cooled 6 melts of about 99 atoms (starting temperature 2900 to 3400 K) at 63 to 75 K/ps, with its pressure corrected to DFT's, to 45% of their starting temperature, and then to 300 K in a few ps. VASP, in r²SCAN+rVV10 without spin, then relaxed each glass's atoms and volume at 0 K. Springs kept the hot anions from pairing. So fast a quench leaves more disorder than a real glass has, and the composition may really crystallise or unmix.", "cell": "Number 2 of 6. One cell's values scatter about the glass's.", "atoms_in_the_cell": {"In": 22, "O": 55, "Zn": 22}, "structure": {"method": "A learned potential's quench, last relaxed in r²SCAN+rVV10 by our DFT code.", "cubic_cell_side_angstrom": 10.789, "positions_angstrom": {"In": [[8.64, 6.08, 6.5], [8.89, 0.61, 9.87], [0.63, 4.45, 1.29], [5.18, 1.51, 8.06], [3.47, 7.3, 4.8], [6.05, 5.09, 5.14], [6.03, 9.4, 9.88], [7.83, 2.57, 6.53], [2.98, 2.97, 5.63], [2.87, 9.47, 7.87], [9.37, 0.08, 4.22], [6.32, 2.16, 3.71], [4.8, 10.64, 5.25], [3.81, 4.33, 2.85], [0.33, 0.86, 7.43], [5.47, 6.95, 1.7], [0.36, 6.42, 9.36], [1.49, 7.3, 2.0], [4.23, 9.79, 2.14], [9.38, 8.29, 1.34], [7.62, 10.25, 6.77], [8.88, 5.19, 3.38]], "O": [[4.84, 6.16, 3.72], [9.86, 3.64, 2.39], [3.44, 7.93, 1.63], [8.03, 9.61, 0.05], [9.35, 1.09, 6.11], [1.67, 6.09, 0.18], [8.67, 9.26, 2.97], [1.12, 4.93, 8.12], [6.07, 8.74, 2.63], [2.36, 2.93, 3.62], [10.07, 2.11, 8.81], [7.11, 8.68, 8.18], [1.91, 5.32, 2.76], [1.22, 2.58, 6.65], [1.25, 9.86, 6.5], [7.73, 6.49, 4.62], [4.69, 0.75, 3.36], [5.97, 3.31, 7.35], [1.45, 7.6, 4.2], [7.13, 4.77, 9.9], [10.18, 0.91, 0.71], [0.55, 8.97, 0.98], [10.09, 4.58, 10.34], [4.42, 5.15, 0.99], [8.9, 4.17, 7.42], [4.38, 2.25, 9.89], [6.47, 6.06, 6.95], [10.19, 6.49, 2.18], [7.59, 3.7, 4.61], [3.99, 5.4, 8.95], [3.46, 9.36, 4.27], [2.74, 5.23, 5.63], [10.02, 9.94, 8.63], [1.81, 0.22, 9.05], [7.95, 1.06, 2.9], [1.91, 8.05, 9.13], [5.58, 10.68, 0.7], [9.43, 7.24, 10.33], [4.74, 10.19, 8.38], [4.81, 3.51, 4.61], [0.57, 0.11, 3.64], [7.31, 0.87, 8.3], [1.89, 3.14, 0.03], [5.27, 7.59, 10.45], [7.35, 5.76, 1.78], [6.14, 9.07, 5.62], [10.18, 5.19, 5.2], [7.76, 2.2, 0.01], [6.61, 1.02, 5.57], [3.74, 1.17, 6.49], [9.93, 7.19, 7.67], [9.0, 9.2, 5.61], [5.56, 2.98, 1.93], [3.72, 7.69, 6.87], [2.64, 0.29, 1.33]], "Zn": [[10.49, 8.77, 6.78], [0.69, 0.03, 1.71], [1.09, 5.62, 4.52], [8.77, 8.37, 8.98], [0.79, 9.55, 9.93], [3.52, 4.11, 10.29], [6.28, 4.33, 0.78], [8.58, 3.51, 9.37], [7.35, 8.35, 4.18], [10.78, 4.04, 6.69], [2.69, 1.3, 10.41], [1.52, 9.56, 4.55], [5.84, 4.93, 8.47], [2.83, 5.76, 7.49], [8.99, 2.16, 1.6], [5.84, 1.77, 0.38], [3.39, 6.99, 10.3], [2.88, 1.41, 2.81], [5.67, 7.84, 7.12], [8.53, 5.67, 0.21], [0.66, 3.37, 9.31], [7.23, 10.26, 1.86]]}}, "density": {"method": "The volume that VASP's r²SCAN+rVV10 gave after the learned potential's quench.", "known_error": "It was 4% from the measured density (root mean square) in 45 oxide glasses and dense films.", "g_per_cm3": 6.41}, "thermal_conductivity": {"method": "Calculated by the harmonic theory of Allen and Feldman, in r²SCAN+rVV10 without spin, by our plane-wave PAW DFT code. That relaxed the cell's atoms again at its volume, to 0.003 eV/Å, and found its force constants by perturbation theory, at 500 eV and Γ. They were interpolated to 4×4×4 wavevectors, with the long-ranged forces of the Born charges. A mode's diffusivity sums its couplings to the others by the heat flux, and we gave that sum's delta function a Gaussian's standard deviation of 0.99 meV, which is four spacings of the lower half of the modes. The modes have Bose–Einstein statistics, and the structure is frozen at every temperature. Anharmonicity, the long free paths of sound waves, any electrons' heat and a film's interfaces are left out.", "known_error": "It usually reads low, and it failed its check on films. For about 55 bulk oxide glasses at room temperature, it gave a median 0.8 of the measured value, and 0.65 to 1.1 for eight in ten. About a quarter of those were measured as diffusivities, which we multiplied by our own heat capacities. For 19 oxide and nitride films the median was 0.8 too, but that range was 0.5 to 1.6, and it predicted the changes between one laboratory's films no better than assuming none. In–Zn and In–Ga–Zn oxides read 0.45 to 0.75, and no oxide of Hf or Zr could be checked. Other temperatures are nearly unchecked, and the cold values can be much lower still, as Si₃N₄'s was at 100 K.", "at_300_k_w_per_m_k": 0.805, "along_x_y_and_z_at_300_k_w_per_m_k": [0.785, 0.831, 0.799], "by_temperature_w_per_m_k": {"100 K": 0.467, "150 K": 0.606, "200 K": 0.7, "250 K": 0.763, "300 K": 0.805, "400 K": 0.855, "500 K": 0.882, "600 K": 0.897}}, "dielectric_response": {"method": "Perturbation theory in r²SCAN+rVV10 by our DFT code, on a shifted 2×2×2 mesh, with the ions' part from the harmonic modes at Γ. One soft mode can dominate that part in a cell.", "known_error": "These weren't themselves checked against measurements. In 356 oxide cells both constants were a median 2% above those of a method in VASP, whose static constant erred by about 25% against measured oxides. That one was 1.6 to 1.8 times too high for five of nine films with much La or Zr, and only 0.4 to 0.6 of the four highest measured constants, those of Nb₂O₅, SrTa₂O₆, LaLuO₃ and a bismuth borate.", "electronic_dielectric_constant": 4.51, "static_dielectric_constant": 14.1, "mean_born_charges_e": {"In": 3.21, "O": -2.14, "Zn": 2.13}}, "run_times": ["r²SCAN+rVV10 relaxation, perturbation theory with a field and Allen–Feldman sums in our DFT code (99 atoms): 718 s on 16 vCPUs (AMD EPYC)."]}